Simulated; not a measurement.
{"material": "amorphous SiO₂/largely crystalline HfO₂ with an oxide layer of 75% Th and 25% Sr", "family": "dipole layers between amorphous silica and largely crystalline hafnia", "design": {"dopant": "Sr", "codopant": "Th", "share": 75}, "added_cations_1e14_per_cm2": {"Sr": 1.81, "Th": 5.44}, "method": "Learned potentials made this structure. NEP89 quenched the two films, and PET-MAD relaxed them, and then, with every mass set to 25 u, melted the middle of the stack at 5000 K, held it at 3200 K for 4.5 ps, cooled it to 1400 K in 9 ps and then to 100 K, and relaxed it. r²SCAN at 500 eV (PAW, Γ point, dipole correction) then relaxed it for up to 12 steps, towards 0.12 eV/Å. Atoms tagged 0 stayed where the potentials put them, and those tagged 2 moved as one body. The undoped stacks' and crystalline oxides' values were calculated beforehand in the DFT code, with the same PAW files. A threshold shift is the vacuum step of a blank, which is the same stack with a layer of HfO₂, less this stack's.", "check_against_measurements": "This method missed its check: for six elements, differences between mean shifts were 0.32 V off, where 0.25 was allowed and predicting no change gives 0.44. That supports a large change's direction, and not its size. The other quantities are unchecked. Measured with Sr alone, in other stacks: the most negative of five caps of unknown dose (Kirsch et al., Applied Physics Letters, 2008), whose shifts were 0.25 to 0.6 V in size (Sivasubramani et al., VLSI Symposium 2007). No measured shift was compared for Th.", "limits": "There is no silicon channel, gate metal or fixed charge, and the layer was put at the interface by hand. The potentials have no explicit long-range electrostatics. PET-MAD's energies favour large dipoles more than r²SCAN's do, so it probably exaggerates differences between layers. The slab's free faces can set its gap. The melt's height is fixed by an assumed volume for each oxide, which the added thickness mostly repeats.", "note": "This is one small glass. Its step scatters from glass to glass by 0.6 to 1.2 V, depending on the layer, so only the mean of many is a prediction. A state's shares are as the DFT code divides it among the atoms, and another division would give other shares.", "zero_of_the_shifts": "The blank only adds HfO₂ to HfO₂, which should shift nothing, yet its vacuum step lies 0.26 ± 0.05 V from that of the stack with no layer, for an unknown cause. So the zero of these shifts is unsure by about that much, and those from the blank were mostly more negative than the measured ones.", "threshold_shift_of_all_cells_V": {"mean": -0.555, "standard_error": 0.072, "cells": 128, "mean_from_the_stack_with_no_layer": -0.291}, "r2SCAN": {"vacuum_step_hafnia_less_silica_eV": -0.523, "slab_gap_eV": 3.951, "highest_filled_state_shares": {"Si": 0.0, "O": 0.95, "Hf": 0.04, "Sr": 0.0, "Th": 0.01}, "lowest_empty_state_shares": {"Si": 0.05, "O": 0.44, "Hf": 0.0, "Sr": 0.07, "Th": 0.43}, "threshold_shift_V": -0.718, "largest_force_left_eV_per_angstrom": 0.097, "dopants": {"Sr": {"effective_coordination_number": 4.26, "oxygen_bond_angstrom": 2.557, "share_of_its_oxygens_on_Si": 0.9, "share_of_its_oxygens_on_Hf": 0.2}, "Th": {"effective_coordination_number": 5.8, "oxygen_bond_angstrom": 2.336, "share_of_its_oxygens_on_Si": 0.57, "share_of_its_oxygens_on_Hf": 0.53}}, "Si_O_Si_bridges": 38, "oxygens_on_one_Si": 20, "O_O_bonds": 0}, "structure_from_the_learned_potentials": {"cell_angstrom": [10.5, 10.5, 30.0], "elements": "Si Si O O O O Si Si O Si Si Si O O Si O O O O O Si Si Si O Si Si O O Si Si O Si O O O O O Si Si O O O O O O O O O O O Si O Si O O O Si O O O Si O O O O O O O O Si Si O O O O O Hf Hf Hf O O O Hf O O O O O Hf O Hf O Hf O O O O Hf O O Hf O Hf Hf Hf O O Hf Hf O Hf O O O O O Hf O O O O O Hf Hf Hf O Hf O Hf O O O O O O Hf O O O O O Hf O Hf O Sr O O Th Th O Th O O O O O O O O O Sr Th O Th Th", "tags": "1110111010001000001010101001111100010000111001100100101001011110011001011121111112121222212121211222122211121122221211122121211222111122222211211111111111111111111111", "positions_angstrom": [[3.064, 10.275, 12.89], [8.262, 0.941, 9.424], [1.786, 5.705, 9.767], [2.651, 1.291, 7.431], [6.217, 6.26, 16.483], [8.035, 2.482, 14.2], [5.816, 7.7, 15.824], [8.625, 1.405, 6.322], [9.016, 5.046, 15.249], [2.862, 2.906, 7.362], [1.826, 6.92, 8.714], [10.411, 3.842, 6.272], [6.046, 4.604, 13.992], [6.499, 3.457, 7.595], [7.624, 4.631, 7.639], [4.256, 3.054, 6.44], [7.015, 5.874, 6.815], [8.949, 10.359, 5.899], [10.464, 6.987, 14.029], [7.37, 8.236, 5.774], [8.935, 1.331, 13.569], [3.783, 0.12, 7.469], [2.575, 4.352, 10.165], [3.461, 9.398, 6.438], [6.738, 5.317, 12.73], [7.291, 8.768, 8.98], [8.755, 1.414, 7.965], [10.478, 4.563, 13.064], [0.076, 3.42, 11.923], [7.964, 3.806, 10.375], [4.962, 0.674, 18.145], [4.093, 6.467, 11.711], [2.096, 7.242, 5.568], [6.136, 8.044, 8.09], [7.091, 1.838, 5.836], [3.189, 6.519, 13.005], [9.135, 4.276, 7.185], [0.604, 6.722, 6.056], [6.324, 7.329, 6.626], [3.176, 3.6, 8.82], [6.494, 7.985, 14.378], [8.18, 6.057, 12.978], [7.557, 2.28, 10.059], [7.843, 4.937, 9.203], [9.776, 2.42, 5.69], [7.467, 8.197, 10.488], [1.677, 8.321, 9.568], [1.421, 3.504, 6.855], [3.222, 7.095, 7.891], [9.541, 3.817, 10.763], [3.409, 7.758, 6.413], [8.639, 8.682, 8.021], [9.546, 5.678, 13.862], [4.869, 7.239, 5.904], [3.973, 7.809, 10.72], [10.0, 7.893, 5.791], [8.78, 8.806, 6.372], [2.524, 10.016, 11.297], [7.026, 10.352, 9.228], [6.966, 4.229, 11.568], [4.711, 1.536, 16.744], [6.218, 1.679, 16.123], [1.616, 3.489, 11.217], [5.224, 0.85, 7.244], [3.758, 9.966, 8.93], [10.173, 1.971, 12.598], [5.704, 6.482, 12.101], [0.204, 5.249, 5.435], [0.657, 6.54, 7.673], [3.074, 9.057, 10.098], [5.748, 2.313, 6.723], [9.463, 0.324, 10.233], [7.579, 0.682, 18.986], [6.786, 2.393, 20.948], [7.968, 2.566, 24.559], [1.588, 9.518, 20.962], [0.665, 6.064, 19.048], [7.933, 4.185, 20.361], [8.459, 7.528, 20.296], [8.715, 2.367, 17.055], [9.912, 7.65, 18.737], [2.718, 6.07, 24.553], [3.303, 8.071, 20.605], [10.409, 2.568, 24.502], [8.132, 0.091, 12.803], [7.97, 6.064, 24.554], [2.711, 9.569, 24.557], [10.363, 7.821, 22.546], [9.114, 7.817, 24.132], [0.312, 0.865, 19.715], [6.527, 9.565, 23.032], [4.038, 2.241, 20.29], [9.115, 0.814, 24.134], [7.195, 7.696, 18.909], [7.64, 4.312, 22.743], [9.186, 2.654, 20.028], [10.084, 10.466, 17.433], [3.861, 0.817, 24.132], [5.114, 0.816, 22.548], [7.643, 0.813, 22.746], [2.27, 4.09, 17.048], [5.114, 7.815, 22.545], [3.862, 7.818, 24.129], [3.864, 4.318, 24.134], [8.662, 0.724, 20.737], [0.597, 4.064, 18.431], [2.37, 10.45, 18.524], [1.278, 6.07, 23.026], [0.524, 9.364, 19.016], [6.911, 5.99, 20.901], [6.528, 6.064, 23.031], [7.642, 7.817, 22.744], [5.114, 4.316, 22.549], [10.365, 0.817, 22.546], [1.292, 2.258, 16.798], [10.41, 6.069, 24.499], [3.773, 9.337, 17.387], [6.832, 9.915, 20.994], [9.334, 5.646, 20.088], [2.392, 7.821, 22.738], [2.393, 0.82, 22.741], [4.034, 10.029, 20.622], [6.527, 2.563, 23.032], [10.281, 2.25, 18.287], [1.275, 9.57, 23.027], [9.379, 9.4, 20.409], [5.571, 0.822, 20.168], [10.406, 9.57, 24.502], [1.278, 2.569, 23.029], [2.716, 2.569, 24.558], [1.487, 6.037, 17.112], [4.427, 8.145, 18.866], [1.573, 5.69, 20.834], [4.076, 3.001, 16.599], [5.152, 9.565, 24.5], [9.115, 4.314, 24.13], [5.158, 2.565, 24.506], [5.16, 6.069, 24.505], [7.963, 9.566, 24.565], [2.392, 4.319, 22.743], [3.358, 4.601, 18.699], [3.156, 4.257, 20.66], [10.364, 4.315, 22.544], [2.413, 0.892, 20.396], [6.109, 9.073, 16.7], [3.737, 3.552, 13.619], [1.698, 2.735, 20.962], [4.157, 7.78, 15.896], [5.605, 6.175, 18.823], [7.838, 0.16, 16.9], [3.848, 4.95, 11.033], [2.051, 7.0, 15.038], [4.644, 9.911, 12.77], [4.102, 6.164, 20.669], [2.491, 4.741, 15.163], [3.75, 0.426, 16.004], [1.897, 8.922, 16.531], [2.718, 1.24, 13.471], [9.705, 0.48, 14.747], [2.053, 9.298, 13.747], [7.023, 4.333, 18.607], [10.48, 9.448, 11.613], [1.336, 0.369, 15.534], [1.89, 7.766, 19.219], [7.312, 3.876, 15.935], [6.606, 8.968, 12.444]]}, "structure_after_r2SCAN": {"cell_angstrom": [10.5, 10.5, 30.0], "elements": "Si Si O O O O Si Si O Si Si Si O O Si O O O O O Si Si Si O Si Si O O Si Si O Si O O O O O Si Si O O O O O O O O O O O Si O Si O O O Si O O O Si O O O O O O O O Si Si O O O O O Hf Hf Hf O O O Hf O O O O O Hf O Hf O Hf O O O O Hf O O Hf O Hf Hf Hf O O Hf Hf O Hf O O O O O Hf O O O O O Hf Hf Hf O Hf O Hf O O O O O O Hf O O O O O Hf O Hf O Sr O O Th Th O Th O O O O O O O O O Sr Th O Th Th", "tags": "1110111010001000001010101001111100010000111001100100101001011110011001011121111112121222212121211222122211121122221211122121211222111122222211211111111111111111111111", "positions_angstrom": [[3.188, 10.488, 12.736], [8.315, 0.908, 9.439], [1.823, 5.715, 9.76], [2.651, 1.291, 7.431], [6.624, 6.615, 16.302], [8.423, 2.832, 14.05], [6.163, 7.997, 15.576], [8.625, 1.405, 6.322], [9.385, 5.476, 15.084], [2.862, 2.906, 7.362], [1.826, 6.92, 8.714], [10.411, 3.842, 6.272], [6.369, 4.886, 13.968], [6.499, 3.457, 7.595], [7.624, 4.631, 7.639], [4.256, 3.054, 6.44], [7.015, 5.874, 6.815], [8.949, 10.359, 5.899], [10.758, 7.285, 13.607], [7.37, 8.236, 5.774], [9.181, 1.552, 13.495], [3.783, 0.12, 7.469], [2.686, 4.413, 10.153], [3.461, 9.398, 6.438], [6.983, 5.505, 12.619], [7.291, 8.768, 8.98], [8.755, 1.414, 7.965], [10.693, 4.736, 12.901], [0.254, 3.532, 11.833], [8.08, 3.814, 10.37], [5.445, 1.0, 17.926], [4.295, 6.577, 11.598], [2.096, 7.242, 5.568], [6.136, 8.044, 8.09], [7.091, 1.838, 5.836], [3.411, 6.775, 12.886], [9.135, 4.276, 7.185], [0.604, 6.722, 6.056], [6.324, 7.329, 6.626], [3.176, 3.6, 8.82], [6.78, 8.192, 14.095], [8.44, 6.236, 12.732], [7.666, 2.273, 10.092], [7.843, 4.937, 9.203], [9.776, 2.42, 5.69], [7.51, 8.168, 10.445], [1.695, 8.315, 9.579], [1.421, 3.504, 6.855], [3.222, 7.095, 7.891], [9.674, 3.847, 10.675], [3.409, 7.758, 6.413], [8.639, 8.682, 8.021], [9.829, 5.958, 13.608], [4.869, 7.239, 5.904], [4.104, 7.892, 10.599], [10.0, 7.893, 5.791], [8.78, 8.806, 6.372], [2.553, 10.09, 11.224], [7.026, 10.352, 9.228], [7.127, 4.268, 11.585], [5.181, 1.833, 16.524], [6.687, 1.95, 15.906], [1.774, 3.518, 11.163], [5.224, 0.85, 7.244], [3.758, 9.966, 8.93], [10.431, 2.068, 12.499], [5.895, 6.577, 11.953], [0.204, 5.249, 5.435], [0.657, 6.54, 7.673], [3.088, 9.067, 10.077], [5.748, 2.313, 6.723], [9.441, 0.176, 10.254], [8.08, 1.057, 18.785], [7.331, 2.771, 20.721], [8.534, 2.942, 24.322], [2.133, 9.9, 20.731], [1.177, 6.42, 18.863], [8.45, 4.569, 20.137], [8.969, 7.928, 20.032], [9.19, 2.699, 16.86], [10.441, 8.016, 18.497], [3.284, 6.447, 24.315], [3.832, 8.454, 20.392], [10.975, 2.945, 24.264], [8.277, 0.35, 12.812], [8.536, 6.441, 24.316], [3.277, 9.946, 24.319], [10.929, 8.198, 22.308], [9.68, 8.194, 23.894], [0.826, 1.238, 19.505], [7.093, 9.942, 22.794], [4.59, 2.61, 20.052], [9.681, 1.191, 23.896], [7.726, 8.116, 18.638], [8.206, 4.689, 22.505], [9.707, 3.048, 19.803], [10.59, 10.842, 17.246], [4.427, 1.194, 23.894], [5.679, 1.192, 22.31], [8.208, 1.19, 22.508], [2.774, 4.426, 16.87], [5.68, 8.192, 22.307], [4.427, 8.195, 23.891], [4.43, 4.694, 23.896], [9.212, 1.104, 20.508], [1.137, 4.406, 18.25], [2.876, 10.812, 18.298], [1.844, 6.447, 22.788], [1.06, 9.719, 18.801], [7.444, 6.389, 20.655], [7.094, 6.441, 22.793], [8.207, 8.194, 22.506], [5.679, 4.693, 22.311], [10.931, 1.194, 22.308], [1.779, 2.612, 16.585], [10.976, 6.446, 24.261], [4.23, 9.649, 17.136], [7.384, 10.272, 20.768], [9.852, 6.021, 19.852], [2.957, 8.198, 22.5], [2.958, 1.197, 22.503], [4.573, 10.403, 20.402], [7.092, 2.94, 22.794], [10.772, 2.617, 18.079], [1.841, 9.947, 22.789], [9.914, 9.768, 20.18], [6.114, 1.182, 19.939], [10.971, 9.947, 24.264], [1.844, 2.946, 22.791], [3.282, 2.946, 24.32], [1.987, 6.373, 16.94], [4.929, 8.521, 18.642], [2.117, 6.046, 20.615], [4.569, 3.313, 16.36], [5.718, 9.942, 24.262], [9.68, 4.691, 23.892], [5.724, 2.942, 24.268], [5.726, 6.446, 24.267], [8.529, 9.943, 24.327], [2.958, 4.696, 22.505], [3.936, 4.959, 18.477], [3.716, 4.615, 20.436], [10.93, 4.692, 22.306], [2.953, 1.266, 20.159], [6.461, 9.398, 16.394], [4.164, 3.648, 13.625], [2.253, 3.111, 20.727], [4.508, 8.046, 15.67], [6.106, 6.572, 18.617], [8.306, 0.461, 16.715], [3.976, 5.06, 10.955], [2.354, 7.277, 14.87], [4.754, 10.132, 12.584], [4.642, 6.541, 20.448], [2.889, 5.03, 14.978], [4.182, 0.763, 15.777], [2.3, 9.244, 16.374], [2.903, 1.467, 13.305], [9.938, 0.688, 14.682], [2.218, 9.542, 13.667], [7.524, 4.712, 18.388], [10.615, 9.436, 11.81], [1.69, 0.686, 15.422], [2.41, 8.119, 19.027], [7.751, 4.195, 15.811], [6.75, 9.284, 12.232]]}, "run_times": ["melt and quench of 2 cells with the learned potential PET-MAD, 64 runs (166 atoms): 2,112 to 5,669 s each on 4 vCPUs (AMD EPYC, Intel Xeon).", "r²SCAN relaxation, 128 runs (166 atoms): 172 to 1,540 s each on 16 vCPUs (AMD EPYC, Intel Xeon).", "HSE06 single point, 4 runs (166 atoms): 456 to 964 s each on 16 vCPUs (AMD EPYC, Intel Xeon)."]}